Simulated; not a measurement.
{"formula": "RbU2O5F", "space_group": "P4/mmm", "property": "effective masses", "method": {"name": "r²SCAN+U without spin–orbit coupling or phonons, as the bare bands' conductivity masses, averaged over each edge's carriers at 300 K", "program": "The DFT code and BoltzTraP2 26.3.1"}, "notes": ["A carrier's mass is the harmonic mean over directions.", "The distance to the next band is the least at one k-point, among the states within 0.1 eV of the edge.", "The moments are held in their order, which a real crystal may have lost at 300 K. Another order, even of nearly the same energy, can halve or double a heavy mass.", "Values are capped at 50 mₑ. A heavier mass is only rough, and the interpolation's noise can make it far too light.", "These masses can depend strongly on the U, and with the same U two codes differed by a quarter in one of our tests. Real carriers in such a crystal may hop as small polarons, which are left out.", "In reality an actinide's 5f bands are much changed by spin–orbit coupling and by correlation, which are left out, so the figures for any edge that is made of them are only a rough guide.", "The remaining notes are on the crystal's structure and ground state.", "The ground state's moments on uranium are the spins alone, without the orbital moments that spin–orbit coupling brings. The real moments on uranium, and their order, may be quite different, or they may vanish.", "In our tests on UO₂, CeO₂ and CeF₃, the gap in r²SCAN+U was about 1 to 3 eV too narrow (against the measured gaps in Chen and Kaltsoyannis, J. Phys. Chem. C 126, 11426, 2022; Lukens et al., Chemical Science, 2023; and Itoh et al., Journal of Luminescence, 2009).", "With spin–orbit coupling a gap in r²SCAN+U is usually too narrow, so it needn't be nearer the real one than the gap without.", "r²SCAN+U can choose the wrong magnetic order, or give one to a crystal that really has none."], "caution": "Some of these results are doubtful; see the notes after them.", "structure": {"cell": {"a": 4.244, "c": 8.922}, "sites": [["Rb", "1a", 0, 0, 0], ["U", "2h", 0.5, 0.5, 0.2435], ["O", "1c", 0.5, 0.5, 0], ["O", "4i", 0, 0.5, 0.2373], ["F", "1d", 0.5, 0.5, 0.5]], "relaxed_in": "r²SCAN+U (U = 1 eV on uranium)", "starting_structure": "a calculated one from the Alexandria database"}, "values": {"electron_mass_mₑ": 3.1, "electron_masses_by_direction_mₑ": {"in the ab plane": 4.1, "along c": 2.1}, "electron_density_of_states_mass_mₑ": 3.4, "effective_density_of_conduction_states_at_300_K_per_cm3": 1.6e+20, "distance_to_the_next_conduction_band_of_its_spin_eV": 0.0, "hole_mass_mₑ": "over 50", "hole_masses_by_direction_mₑ": {"in the ab plane": "over 50", "along c": "over 50"}, "hole_density_of_states_mass_mₑ": "over 50", "distance_to_the_next_valence_band_of_its_spin_eV": 0.0}, "ground_state": {"method": "r²SCAN+U", "program": "dft", "energy_above_hull_meV_per_atom": 38, "magnetic_order": "antiferromagnetic"}, "notes_on_the_results": {"notes": ["Holes: 1200 mₑ in the ab plane and 2700 along c, with a harmonic mean of 1400. Their density-of-states mass, with all bands and valleys, is 55 mₑ. Two bands of one spin meet at the edge, to within 5 meV.", "The magnetic cell is twice as large as the crystal's primitive cell. That folds the bands, so the next band can be the same one, brought from another wavevector."], "on_the_method": {"known_error": "We have no test on magnets or on bands as narrow as its electrons' and holes', whose masses depend strongly on the functional and the U, and whose real carriers often hop as small polarons."}}, "run_times": {"this_property": ["r²SCAN+U single point with band energies, 5 runs (18 atoms, 108 k-points, spin-polarised): from 49 s (bands at 24 k-points) to 2.4 min (bands at 141 k-points) on 16 vCPUs (Intel Xeon), summing to 8.1 min.", "r²SCAN+U single point with band energies (18 atoms, 108 k-points, bands at 1 k-point, spin-polarised): 2.5 min on 4 vCPUs (Intel Xeon).", "BoltzTraP2, band interpolation and Boltzmann transport (18 atoms, 28 bands, 255 irreducible k-points): 11 s on 4 vCPUs (AMD EPYC).", "Together these used 2.3 vCPU-hours."]}}